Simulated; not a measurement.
{"series": "HfO2 with 2n Nd on cation sites and n anion vacancies, in a cell of 32 formula units, stress-free", "what_changes": "the number n", "about": "These values are gathered from the members' own records, and the series may have further members that aren't given here. A pair of members is compared in the methods that have both. The methods disagree on it if two put it in opposite orders, each by more than any stated margin, and it's otherwise too close to tell if one is within that margin. Signs are counted likewise. A percentage is null where the mean size is within the margin. Agreement between methods doesn't show that they're right.", "quantities": [{"quantity": "the monoclinic (P2₁/c) phase's energy over the polar phase's, in meV per formula unit", "methods_and_checks": ["DFT, from structures that the learned potential PET-MAD proposed. Each semilocal functional has its own relaxations, and any other method is a single point on those of r²SCAN+rVV10. The nearest checks against measurements follow, for r²SCAN+rVV10. The tetragonal phase's energy over the monoclinic's at 0 K, against the heats of that change in hot HfO2 and ZrO2: 28% too high on 2 values (mark 30%); the change is 98% off. This missed our marks. Whether the dopants with which one lab found a high remanent polarisation (Y, La, Sr, Ba, Nd, Sm and Er) favour polar over monoclinic HfO2, at 6.25%, more than those with a low one (Al, Ga, In, Mg, Co and Ni): 42 of 42 pairs go the right way. This met our marks. The order within either group wasn't tested. Which way HfO2's phases move with more Y, Sr, Ba, Mg or Ce, against experiment: 5 of 6 go the right way. This met our marks. The wrong one is Mg's."], "members": [{"member": "n = 0 (Hf32O64)", "r²SCAN+rVV10": -44.2, "r²SCAN": -61.7, "PBEsol": -60.8, "LDA": -49.6, "HSE06": -69.3, "RPA@r²SCAN": -45.1}, {"member": "n = 1 (Hf30Nd2O63)", "r²SCAN+rVV10": -21.0, "r²SCAN": -37.2, "PBEsol": -37.8, "LDA": -26.2, "HSE06": -45.6}, {"member": "n = 2 (Hf28Nd4O62)", "note": "Its own record lists a doubt. The cell that is listed as the polar phase is strongly distorted, and lies 34% of the way to the tetragonal phase.", "r²SCAN": -26.8, "PBEsol": -24.3, "LDA": -8.2, "HSE06": -34.2}, {"member": "n = 3 (Hf26Nd6O61)", "note": "Its own record lists a doubt. The cell that is listed as the polar phase is strongly distorted, and lies 30% of the way to the tetragonal phase.", "r²SCAN": -6.5, "PBEsol": -3.8, "LDA": 11.4, "HSE06": -13.1}]}, {"quantity": "the tetragonal (P4₂/nmc) phase's energy over the polar phase's, in meV per formula unit", "methods_and_checks": ["DFT, from structures that the learned potential PET-MAD proposed. Each semilocal functional has its own relaxations, and any other method is a single point on those of r²SCAN+rVV10. The nearest checks against measurements follow, for r²SCAN+rVV10. The tetragonal phase's energy over the monoclinic's at 0 K, against the heats of that change in hot HfO2 and ZrO2: 28% too high on 2 values (mark 30%); the change is 98% off. This missed our marks. Whether the dopants with which one lab found a high remanent polarisation (Y, La, Sr, Ba, Nd, Sm and Er) favour polar over monoclinic HfO2, at 6.25%, more than those with a low one (Al, Ga, In, Mg, Co and Ni): 42 of 42 pairs go the right way. This met our marks. The order within either group wasn't tested. Which way HfO2's phases move with more Y, Sr, Ba, Mg or Ce, against experiment: 5 of 6 go the right way. This met our marks. The wrong one is Mg's."], "members": [{"member": "n = 0 (Hf32O64)", "r²SCAN+rVV10": 81.3, "r²SCAN": 82.7, "PBEsol": 75.3, "LDA": 68.3, "HSE06": 77.2, "RPA@r²SCAN": 74.4}, {"member": "n = 1 (Hf30Nd2O63)", "note": "Its own record lists a doubt. The cell that is listed as tetragonal is so only on average. It has distorted with the cell's own period, and only 50% of the Hf and Zr that could have eight bonds keep them. An undistorted tetragonal phase would lie higher.", "r²SCAN+rVV10": 31.6, "r²SCAN": 33.4, "PBEsol": 27.3, "LDA": 20.4, "HSE06": 27.3}, {"member": "n = 2 (Hf28Nd4O62)", "note": "Its own record lists a doubt. The cell that is listed as the polar phase is strongly distorted, and lies 34% of the way to the tetragonal phase. The cell that is listed as tetragonal is so only on average. It has distorted with the cell's own period, and only 67% of the Hf and Zr that could have eight bonds keep them. An undistorted tetragonal phase would lie higher. In r²SCAN, the tetragonal phase distorted past our own limits for counting it as that phase.", "PBEsol": -10.9, "LDA": -20.8, "HSE06": -8.9}, {"member": "n = 3 (Hf26Nd6O61)", "note": "In r²SCAN+rVV10 the tetragonal cell is nearer to the cubic phase than to the tetragonal one. Its own record lists a doubt. The cell that is listed as the polar phase is strongly distorted, and lies 30% of the way to the tetragonal phase. The cell that is listed as tetragonal is so only on average. It has distorted with the cell's own period, and only 31% of the Hf and Zr that could have eight bonds keep them. An undistorted tetragonal phase would lie higher.", "r²SCAN": -75.2, "PBEsol": -72.0, "LDA": -81.9, "HSE06": -75.4}]}, {"quantity": "the polar phase's gap, in eV", "methods_and_checks": ["DFT, from structures that the learned potential PET-MAD proposed. Each semilocal functional has its own relaxations, and any other method is a single point on those of r²SCAN+rVV10. The gap counts a defect's level. The nearest checks against measurements follow. The HSE06 gap, against a film of Hf0.5Zr0.5O2: 6% too high on 1 value (mark 10%). This met our marks."], "members": [{"member": "n = 0 (Hf32O64)", "r²SCAN+rVV10": 4.98, "r²SCAN": 4.98, "PBEsol": 4.38, "LDA": 4.37, "HSE06": 6.14, "G₀W₀@r²SCAN": 6.47}, {"member": "n = 1 (Hf30Nd2O63)", "r²SCAN+rVV10": 3.86, "r²SCAN": 3.92, "PBEsol": 3.42, "LDA": 3.38, "HSE06": 4.94}, {"member": "n = 2 (Hf28Nd4O62)", "note": "Its own record lists a doubt. The cell that is listed as the polar phase is strongly distorted, and lies 34% of the way to the tetragonal phase.", "r²SCAN+rVV10": 4.45, "r²SCAN": 4.52, "PBEsol": 3.95, "LDA": 3.88, "HSE06": 5.6}, {"member": "n = 3 (Hf26Nd6O61)", "note": "Its own record lists a doubt. The cell that is listed as the polar phase is strongly distorted, and lies 30% of the way to the tetragonal phase.", "r²SCAN+rVV10": 4.04, "r²SCAN": 4.11, "PBEsol": 3.57, "LDA": 3.52, "HSE06": 5.16}], "agreement": {"margin": 0.03, "all methods": {"on_each_member's_sign": {"agree": 4, "disagree": 0}, "on_each_pair's_order": {"agree": 6, "disagree": 0}}, "r²SCAN against r²SCAN+rVV10": {"on_each_member's_sign": {"agree": 4, "disagree": 0}, "on_each_pair's_order": {"agree": 6, "disagree": 0}, "mean_difference": 0.05, "mean_absolute_difference_as_percent_of_the_mean_size": 1.2, "mean_absolute_difference_in_changes_between_members_as_percent_of_their_mean_size": 5.8}, "PBEsol against r²SCAN+rVV10": {"on_each_member's_sign": {"agree": 4, "disagree": 0}, "on_each_pair's_order": {"agree": 6, "disagree": 0}, "mean_difference": -0.503, "mean_absolute_difference_as_percent_of_the_mean_size": 11.6, "mean_absolute_difference_in_changes_between_members_as_percent_of_their_mean_size": 13.5}, "LDA against r²SCAN+rVV10": {"on_each_member's_sign": {"agree": 4, "disagree": 0}, "on_each_pair's_order": {"agree": 6, "disagree": 0}, "mean_difference": -0.545, "mean_absolute_difference_as_percent_of_the_mean_size": 12.6, "mean_absolute_difference_in_changes_between_members_as_percent_of_their_mean_size": 11.7}, "HSE06 against r²SCAN+rVV10": {"on_each_member's_sign": {"agree": 4, "disagree": 0}, "on_each_pair's_order": {"agree": 6, "disagree": 0}, "mean_difference": 1.13, "mean_absolute_difference_as_percent_of_the_mean_size": 26.0, "mean_absolute_difference_in_changes_between_members_as_percent_of_their_mean_size": 7.2}}}, {"quantity": "the barrier to uniform reversal by the tetragonal structure, in meV per formula unit", "methods_and_checks": ["DFT, from structures that the learned potential PET-MAD proposed. Each semilocal functional has its own relaxations, and any other method is a single point on those of r²SCAN+rVV10. A barrier is its top over the starting state, so it leaves out the larger climb from any lower structure on the way. Barriers have no measured values. The nearest checks against measurements follow, for r²SCAN+rVV10. The steepest slope of a uniform reversal's energy against its polarisation, on the route where it's least, against the coercive fields along c of (111) HfO2 films with Ce, Y or Zr: 7.7 times as large on 5 values (mark 50%). This missed our marks. Films switch by nuclei and moving walls."], "members": [{"member": "n = 0 (Hf32O64)", "r²SCAN+rVV10": 85.6, "r²SCAN": 84.6, "PBEsol": 79.8, "LDA": 78.9, "HSE06": 80.2, "RPA@r²SCAN": 83.9}, {"member": "n = 1 (Hf30Nd2O63)", "r²SCAN+rVV10": 57.2, "r²SCAN": 57.8, "PBEsol": 51.1, "LDA": 49.6, "HSE06": 50.2}, {"member": "n = 2 (Hf28Nd4O62)", "note": "No value, as the reversed state relaxed to a structure nearer to the tetragonal phase."}, {"member": "n = 3 (Hf26Nd6O61)", "note": "No value, as the reversed state relaxed to a structure nearer to the tetragonal phase."}], "agreement": {"margin": 2.0, "all methods": {"on_each_member's_sign": {"agree": 2, "disagree": 0}, "on_each_pair's_order": {"agree": 1, "disagree": 0}}, "r²SCAN against r²SCAN+rVV10": {"on_each_member's_sign": {"agree": 2, "disagree": 0}, "on_each_pair's_order": {"agree": 1, "disagree": 0}, "mean_difference": -0.2, "mean_absolute_difference_as_percent_of_the_mean_size": 1.1, "mean_absolute_difference_in_changes_between_members_as_percent_of_their_mean_size": 5.6}, "PBEsol against r²SCAN+rVV10": {"on_each_member's_sign": {"agree": 2, "disagree": 0}, "on_each_pair's_order": {"agree": 1, "disagree": 0}, "mean_difference": -5.95, "mean_absolute_difference_as_percent_of_the_mean_size": 8.3, "mean_absolute_difference_in_changes_between_members_as_percent_of_their_mean_size": 1.1}, "LDA against r²SCAN+rVV10": {"on_each_member's_sign": {"agree": 2, "disagree": 0}, "on_each_pair's_order": {"agree": 1, "disagree": 0}, "mean_difference": -7.15, "mean_absolute_difference_as_percent_of_the_mean_size": 10.0, "mean_absolute_difference_in_changes_between_members_as_percent_of_their_mean_size": 3.2}, "HSE06 against r²SCAN+rVV10": {"on_each_member's_sign": {"agree": 2, "disagree": 0}, "on_each_pair's_order": {"agree": 1, "disagree": 0}, "mean_difference": -6.2, "mean_absolute_difference_as_percent_of_the_mean_size": 8.7, "mean_absolute_difference_in_changes_between_members_as_percent_of_their_mean_size": 5.6}}}, {"quantity": "the barrier to uniform reversal across the cation planes, in meV per formula unit", "methods_and_checks": ["DFT, from structures that the learned potential PET-MAD proposed. Each semilocal functional has its own relaxations, and any other method is a single point on those of r²SCAN+rVV10. A barrier is its top over the starting state, so it leaves out the larger climb from any lower structure on the way. Barriers have no measured values. The nearest checks against measurements follow, for r²SCAN+rVV10. The steepest slope of a uniform reversal's energy against its polarisation, on the route where it's least, against the coercive fields along c of (111) HfO2 films with Ce, Y or Zr: 7.7 times as large on 5 values (mark 50%). This missed our marks. Films switch by nuclei and moving walls."], "members": [{"member": "n = 0 (Hf32O64)", "r²SCAN+rVV10": 167.7, "r²SCAN": 182.0, "PBEsol": 170.5, "LDA": 166.2, "HSE06": 200.1, "RPA@r²SCAN": 180.2}, {"member": "n = 1 (Hf30Nd2O63)", "r²SCAN+rVV10": 155.0, "r²SCAN": 166.2, "PBEsol": 154.9, "LDA": 152.6, "HSE06": 181.9}, {"member": "n = 2 (Hf28Nd4O62)", "note": "Its own record lists a doubt. The cell that is listed as the polar phase is strongly distorted, and lies 34% of the way to the tetragonal phase. In LDA, the reversed state of the route across the cation planes relaxed to a structure nearer to the tetragonal phase. On the route across the cation planes, in r²SCAN+rVV10, r²SCAN and PBEsol, an atom ends on another site than its own, as when it fills a vacancy. That hop is part of the route's energies and of the charge that it moves.", "r²SCAN": 195.1, "PBEsol": 184.7, "HSE06": 211.9}, {"member": "n = 3 (Hf26Nd6O61)", "note": "No value, as the reversed state relaxed to a structure nearer to the tetragonal phase."}]}, {"quantity": "the barrier on the lowest free path found, in meV per formula unit", "methods_and_checks": ["DFT, from structures that the learned potential PET-MAD proposed. Each semilocal functional has its own relaxations, and any other method is a single point on those of r²SCAN+rVV10. A barrier is its top over the starting state, so it leaves out the larger climb from any lower structure on the way. On a free path the rows of atoms needn't reverse in step, so its barrier depends on the cell's size. The main method is r²SCAN+rVV10. The other methods have only the saddle that is highest in the main one. Barriers have no measured values. The nearest checks against measurements follow, for r²SCAN+rVV10. The steepest slope of a uniform reversal's energy against its polarisation, on the route where it's least, against the coercive fields along c of (111) HfO2 films with Ce, Y or Zr: 7.7 times as large on 5 values (mark 50%). This missed our marks. Films switch by nuclei and moving walls."], "members": [{"member": "n = 0 (Hf32O64)", "r²SCAN+rVV10": 60.9, "r²SCAN": 65.4, "PBEsol": 60.0, "LDA": 59.7}, {"member": "n = 1 (Hf30Nd2O63)", "r²SCAN+rVV10": 46.5, "r²SCAN": 52.0, "PBEsol": 47.7, "LDA": 45.3}, {"member": "n = 2 (Hf28Nd4O62)", "note": "Not every route had a reversed state to search towards. The free path began as the route across the cation planes. Its own record lists a doubt. The cell that is listed as the polar phase is strongly distorted, and lies 34% of the way to the tetragonal phase. On the route across the cation planes, in r²SCAN+rVV10, r²SCAN and PBEsol, an atom ends on another site than its own, as when it fills a vacancy. That hop is part of the route's energies and of the charge that it moves.", "r²SCAN": 64.7, "PBEsol": 64.4, "LDA": 68.2, "HSE06": 72.2}, {"member": "n = 3 (Hf26Nd6O61)", "note": "No value, for a reason that its own record gives."}]}, {"quantity": "the polarisation that reverses by the tetragonal structure, in μC/cm²", "methods_and_checks": ["DFT, from structures that the learned potential PET-MAD proposed. Each semilocal functional has its own relaxations, and any other method is a single point on those of r²SCAN+rVV10. The nearest checks against measurements follow, for r²SCAN+rVV10. The polarisation by the tetragonal route, against spontaneous ones inferred from Y-doped HfO2 films: 12% off on 3 values (mark 20%). This met our marks. That polarisation, against √3 times the remanent one of (111) HfO2 films with Ce, Y or Zr: 2.1 times as large on 5 values (mark 20%); the changes are 46% off; 2 of 2 go the right way. This missed our marks. A remanent value counts only the part of a film that is polar and switches."], "members": [{"member": "n = 0 (Hf32O64)", "r²SCAN+rVV10": 53.9, "r²SCAN": 52.2, "PBEsol": 54.4, "LDA": 56.9}, {"member": "n = 1 (Hf30Nd2O63)", "r²SCAN+rVV10": 48.6, "r²SCAN": 46.7, "PBEsol": 48.8, "LDA": 51.0}, {"member": "n = 2 (Hf28Nd4O62)", "note": "No value, as the reversed state relaxed to a structure nearer to the tetragonal phase."}, {"member": "n = 3 (Hf26Nd6O61)", "note": "No value, as the reversed state relaxed to a structure nearer to the tetragonal phase."}], "agreement": {"margin": 0.3, "all methods": {"on_each_member's_sign": {"agree": 2, "disagree": 0}, "on_each_pair's_order": {"agree": 1, "disagree": 0}}, "r²SCAN against r²SCAN+rVV10": {"on_each_member's_sign": {"agree": 2, "disagree": 0}, "on_each_pair's_order": {"agree": 1, "disagree": 0}, "mean_difference": -1.8, "mean_absolute_difference_as_percent_of_the_mean_size": 3.5, "mean_absolute_difference_in_changes_between_members_as_percent_of_their_mean_size": 3.8}, "PBEsol against r²SCAN+rVV10": {"on_each_member's_sign": {"agree": 2, "disagree": 0}, "on_each_pair's_order": {"agree": 1, "disagree": 0}, "mean_difference": 0.35, "mean_absolute_difference_as_percent_of_the_mean_size": 0.7, "mean_absolute_difference_in_changes_between_members_as_percent_of_their_mean_size": 5.7}, "LDA against r²SCAN+rVV10": {"on_each_member's_sign": {"agree": 2, "disagree": 0}, "on_each_pair's_order": {"agree": 1, "disagree": 0}, "mean_difference": 2.7, "mean_absolute_difference_as_percent_of_the_mean_size": 5.3, "mean_absolute_difference_in_changes_between_members_as_percent_of_their_mean_size": 11.3}}}, {"quantity": "the polarisation that reverses across the cation planes, in μC/cm²", "methods_and_checks": ["DFT, from structures that the learned potential PET-MAD proposed. Each semilocal functional has its own relaxations, and any other method is a single point on those of r²SCAN+rVV10. The nearest checks against measurements follow, for r²SCAN+rVV10. The polarisation by the tetragonal route, against spontaneous ones inferred from Y-doped HfO2 films: 12% off on 3 values (mark 20%). This met our marks. That polarisation, against √3 times the remanent one of (111) HfO2 films with Ce, Y or Zr: 2.1 times as large on 5 values (mark 20%); the changes are 46% off; 2 of 2 go the right way. This missed our marks. A remanent value counts only the part of a film that is polar and switches."], "members": [{"member": "n = 0 (Hf32O64)", "r²SCAN+rVV10": 68.2, "r²SCAN": 69.3, "PBEsol": 67.7, "LDA": 67.4}, {"member": "n = 1 (Hf30Nd2O63)", "r²SCAN+rVV10": 66.5, "r²SCAN": 67.9, "PBEsol": 66.7, "LDA": 66.3}, {"member": "n = 2 (Hf28Nd4O62)", "note": "Its own record lists a doubt. The cell that is listed as the polar phase is strongly distorted, and lies 34% of the way to the tetragonal phase. In LDA, the reversed state of the route across the cation planes relaxed to a structure nearer to the tetragonal phase. On the route across the cation planes, in r²SCAN+rVV10, r²SCAN and PBEsol, an atom ends on another site than its own, as when it fills a vacancy. That hop is part of the route's energies and of the charge that it moves.", "r²SCAN": 75.2, "PBEsol": 75.3}, {"member": "n = 3 (Hf26Nd6O61)", "note": "No value, as the reversed state relaxed to a structure nearer to the tetragonal phase."}]}]}